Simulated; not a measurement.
{"formula": "Bi3TeBr7", "space_group": "P3m1", "property": "band gap", "method": {"name": "HSE06, without phonons or spin–orbit coupling, but for the values that name the coupling", "program": "dft", "known_error": "In our tests on 56 compounds of Tl, Pb or Bi, HSE06 without spin–orbit coupling missed the measured gap by 0.5 eV on average, and was usually too wide."}, "notes": ["The change that spin–orbit coupling makes to the gap is from HSE06 made self-consistent with it.", "In our tests on 16 gaps under 4 eV, HSE06 with the coupling was 0.2 eV narrower than measured on average, and it can be 1 eV narrower in an ionic crystal."], "structure": {"cell": {"a": 8.311, "c": 6.489}, "sites": [["Bi", "3d", 0.1639, 0.8361, 0], ["Te", "1a", 0, 0, 0.287], ["Br", "1b", "1/3", "2/3", 0.714], ["Br", "3d", 0.4982, 0.5018, 0.2456], ["Br", "3d", 0.8328, 0.1672, 0.7471]], "relaxed_in": "r²SCAN+rVV10", "starting_structure": "a calculated one, made by putting other elements into a structure from the Materials Project or the Crystallography Open Database and relaxing it with the learned potential PET-OMat"}, "values": {"band_gap_eV": 2.73, "gap_type": "indirect", "valence_top_at": "H", "conduction_bottom_at": "A", "least_direct_gap_eV": 3.05, "least_direct_gap_at": "A", "band_gap_with_spin_orbit_eV": 1.84, "least_direct_gap_with_spin_orbit_eV": 2.13}, "ground_state": {"method": "r²SCAN+rVV10", "program": "dft", "energy_above_hull_meV_per_atom": 14, "band_gap_eV": 2.34, "band_gap_with_spin_orbit_eV": 1.53, "magnetic_order": "none"}, "run_times": {"this_property": ["HSE06 single point with band energies, 2 runs (11 atoms): 21 s (12 k-points, bands at 2 k-points) and 37 s (36 k-points, bands at 4 k-points) on 16 vCPUs (AMD EPYC).", "HSE06+SOC single point with band energies (11 atoms, 12 k-points, bands at 2 k-points): 3.2 min on 16 vCPUs (Intel Xeon 6975P-C).", "Together these used 67 vCPU-minutes."]}}